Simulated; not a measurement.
{"material": "amorphous SiO₂/largely crystalline HfO₂ with an oxide layer of 75% Ge and 25% Ba", "family": "dipole layers between amorphous silica and largely crystalline hafnia", "design": {"dopant": "Ba", "codopant": "Ge", "share": 75}, "added_cations_1e14_per_cm2": {"Ba": 1.81, "Ge": 5.44}, "method": "Learned potentials made this structure. NEP89 quenched the two films, and PET-MAD relaxed them, and then, with every mass set to 25 u, melted the middle of the stack at 5000 K, held it at 3200 K for 4.5 ps, cooled it to 1400 K in 9 ps and then to 100 K, and relaxed it. r²SCAN at 500 eV (PAW, Γ point, dipole correction) then relaxed it for up to 12 steps, towards 0.12 eV/Å. Atoms tagged 0 stayed where the potentials put them, and those tagged 2 moved as one body. The undoped stacks' and crystalline oxides' values were calculated beforehand in the DFT code, with the same PAW files. A threshold shift is the vacuum step of a blank, which is the same stack with a layer of HfO₂, less this stack's.", "check_against_measurements": "This method missed its check: for six elements, differences between mean shifts were 0.32 V off, where 0.25 was allowed and predicting no change gives 0.44. That supports a large change's direction, and not its size. The other quantities are unchecked. No measured shift was compared for Ba. No measured shift was compared for Ge.", "limits": "There is no silicon channel, gate metal or fixed charge, and the layer was put at the interface by hand. The potentials have no explicit long-range electrostatics. PET-MAD's energies favour large dipoles more than r²SCAN's do, so it probably exaggerates differences between layers. The slab's free faces can set its gap. The melt's height is fixed by an assumed volume for each oxide, which the added thickness mostly repeats.", "note": "This is one small glass. Its step scatters from glass to glass by 0.6 to 1.2 V, depending on the layer, so only the mean of many is a prediction. A state's shares are as the DFT code divides it among the atoms, and another division would give other shares.", "zero_of_the_shifts": "The blank only adds HfO₂ to HfO₂, which should shift nothing, yet its vacuum step lies 0.26 ± 0.05 V from that of the stack with no layer, for an unknown cause. So the zero of these shifts is unsure by about that much, and those from the blank were mostly more negative than the measured ones.", "threshold_shift_of_all_cells_V": {"mean": -0.513, "standard_error": 0.077, "cells": 126, "mean_from_the_stack_with_no_layer": -0.243}, "r2SCAN": {"vacuum_step_hafnia_less_silica_eV": -0.895, "slab_gap_eV": 3.997, "highest_filled_state_shares": {"O": 0.95, "Si": 0.0, "Hf": 0.05, "Ge": 0.0, "Ba": 0.0}, "lowest_empty_state_shares": {"O": 0.6, "Si": 0.04, "Hf": 0.06, "Ge": 0.27, "Ba": 0.02}, "threshold_shift_V": -1.0, "largest_force_left_eV_per_angstrom": 0.059, "dopants": {"Ba": {"effective_coordination_number": 5.8, "oxygen_bond_angstrom": 2.777, "share_of_its_oxygens_on_Si": 0.54, "share_of_its_oxygens_on_Hf": 0.38}, "Ge": {"effective_coordination_number": 4.28, "oxygen_bond_angstrom": 1.783, "share_of_its_oxygens_on_Si": 0.39, "share_of_its_oxygens_on_Hf": 0.48}}, "Si_O_Si_bridges": 42, "oxygens_on_one_Si": 12, "O_O_bonds": 0}, "structure_from_the_learned_potentials": {"cell_angstrom": [10.5, 10.5, 29.0], "elements": "O O O O Si Si O Si Si Si Si O O Si O O O O Si O O O Si O O O Si Si O Si Si Si Si O O O O Si O O O Si O Si O O O O Si O O O O O O Si Si O Si O O O O O Si O O O O Si O O Hf O O O O O O O O O O O O O O Hf O Hf O Hf O O Hf O O O O O Hf Hf O Hf O O O O O Hf O Hf Hf Hf O Hf O Hf O Hf O O O O O O Hf Hf Hf O Hf O O O Hf Hf Hf O O O O Hf Hf O O O O O O O O Ge Ba Ge O Ge Ge O O Ba O O Ge O Ge O", "tags": "1110011010111111010010010010010001010111011110111000001101001110101001011121111211222112221122121211212122222221122212121212111222121121211211121111111111111111111111", "positions_angstrom": [[4.082, 3.726, 11.734], [1.689, 4.91, 11.166], [2.115, 1.998, 15.633], [1.158, 9.436, 7.142], [10.282, 9.322, 7.948], [7.76, 6.672, 14.423], [3.213, 0.93, 13.402], [3.871, 9.848, 6.456], [1.903, 1.899, 14.017], [7.702, 5.45, 6.407], [3.419, 0.426, 9.219], [5.728, 0.483, 12.626], [0.677, 6.79, 9.728], [7.561, 7.263, 11.412], [4.215, 6.988, 10.813], [1.839, 0.735, 9.226], [6.388, 6.367, 6.208], [10.027, 1.45, 10.052], [8.786, 3.986, 8.8], [4.925, 8.612, 6.286], [10.263, 4.433, 9.259], [4.45, 1.598, 8.777], [5.206, 7.167, 6.969], [6.913, 8.75, 11.588], [5.641, 7.363, 8.534], [8.546, 9.056, 5.368], [3.538, 7.625, 12.114], [4.771, 2.083, 7.264], [7.656, 3.997, 5.673], [1.112, 5.243, 9.692], [1.164, 9.407, 5.53], [3.706, 4.853, 7.864], [9.131, 0.048, 5.771], [4.81, 4.981, 9.082], [3.899, 6.18, 6.929], [8.07, 3.291, 10.106], [9.299, 10.493, 7.4], [8.711, 1.93, 10.829], [7.536, 0.792, 10.797], [4.17, 9.0, 12.731], [9.624, 7.906, 7.487], [10.15, 7.838, 10.368], [6.525, 6.144, 10.791], [7.138, 10.305, 12.042], [3.861, 0.112, 10.753], [0.422, 7.996, 5.122], [1.102, 0.006, 11.717], [7.583, 2.234, 14.283], [5.278, 6.375, 9.772], [3.931, 3.467, 7.032], [6.352, 2.299, 7.132], [4.395, 0.877, 6.221], [0.125, 0.099, 5.064], [2.744, 9.601, 5.271], [10.11, 8.201, 11.972], [1.025, 1.13, 10.563], [9.46, 7.758, 5.852], [8.656, 7.25, 10.234], [7.792, 2.586, 6.478], [8.871, 6.288, 5.632], [1.51, 8.771, 14.229], [8.331, 10.34, 13.118], [9.685, 3.282, 15.582], [8.246, 1.367, 5.489], [4.159, 0.072, 12.339], [8.867, 2.793, 7.69], [1.817, 2.403, 11.087], [2.251, 5.004, 8.563], [7.91, 5.144, 8.013], [2.513, 3.66, 11.847], [3.472, 9.816, 8.044], [10.357, 9.228, 9.55], [0.499, 2.517, 16.888], [0.396, 8.846, 17.258], [1.435, 9.565, 23.933], [8.293, 9.516, 20.312], [3.372, 6.71, 13.461], [1.984, 6.485, 15.987], [5.989, 8.348, 19.223], [6.678, 6.066, 23.936], [3.313, 9.594, 20.227], [6.651, 9.352, 16.606], [1.75, 7.814, 22.116], [9.493, 9.57, 23.883], [9.489, 6.074, 23.89], [0.465, 9.565, 19.919], [3.395, 4.71, 18.003], [5.53, 0.817, 23.504], [4.28, 4.324, 21.923], [8.122, 6.07, 22.414], [6.198, 0.541, 18.993], [7.057, 6.288, 18.701], [4.28, 0.817, 21.918], [7.006, 4.319, 22.12], [4.196, 7.661, 19.843], [7.005, 0.818, 22.12], [3.147, 2.544, 20.276], [4.236, 6.077, 23.881], [8.406, 6.268, 20.306], [0.725, 4.22, 17.879], [5.534, 4.318, 23.507], [4.318, 0.992, 19.745], [7.004, 7.818, 22.122], [4.139, 4.298, 19.765], [1.753, 0.817, 22.116], [9.532, 0.818, 21.93], [9.492, 2.568, 23.884], [6.679, 9.568, 23.936], [1.75, 4.321, 22.11], [2.868, 9.566, 22.4], [4.237, 9.569, 23.873], [9.945, 1.042, 19.757], [1.846, 9.686, 18.419], [0.287, 0.816, 23.511], [9.531, 4.321, 21.931], [5.53, 7.818, 23.508], [5.474, 5.899, 19.814], [0.288, 4.317, 23.511], [9.056, 2.358, 12.328], [0.285, 7.815, 23.514], [0.298, 6.238, 19.279], [1.434, 6.063, 23.934], [6.784, 2.864, 16.644], [1.435, 2.57, 23.927], [6.284, 7.378, 14.468], [0.361, 2.694, 20.253], [7.3, 2.356, 18.534], [2.87, 6.068, 22.402], [8.12, 9.568, 22.412], [4.237, 2.569, 23.872], [9.793, 4.208, 19.564], [6.679, 2.568, 23.931], [0.446, 1.286, 13.753], [8.376, 7.979, 18.245], [8.122, 2.568, 22.41], [9.737, 7.864, 19.848], [2.869, 2.57, 22.398], [3.486, 0.429, 18.033], [8.265, 2.423, 20.319], [9.532, 7.815, 21.93], [2.964, 6.04, 20.277], [1.92, 5.96, 17.916], [9.116, 9.234, 16.464], [4.279, 7.817, 21.92], [0.844, 0.949, 18.152], [8.486, 0.133, 18.059], [5.46, 2.857, 19.249], [9.343, 0.405, 15.474], [2.116, 8.063, 11.536], [2.843, 7.819, 18.331], [4.033, 8.519, 15.672], [5.709, 7.96, 16.026], [4.806, 0.979, 15.895], [1.048, 8.989, 12.547], [7.908, 4.484, 18.523], [2.713, 7.572, 14.876], [7.232, 9.557, 18.816], [2.081, 3.39, 13.411], [8.771, 7.588, 15.277], [6.386, 3.825, 12.304], [9.371, 2.49, 18.184], [7.597, 5.074, 14.842], [9.133, 1.268, 13.877], [8.025, 6.564, 12.802], [7.964, 3.46, 15.491], [5.933, 6.594, 17.057]]}, "structure_after_r2SCAN": {"cell_angstrom": [10.5, 10.5, 29.0], "elements": "O O O O Si Si O Si Si Si Si O O Si O O O O Si O O O Si O O O Si Si O Si Si Si Si O O O O Si O O O Si O Si O O O O Si O O O O O O Si Si O Si O O O O O Si O O O O Si O O Hf O O O O O O O O O O O O O O Hf O Hf O Hf O O Hf O O O O O Hf Hf O Hf O O O O O Hf O Hf Hf Hf O Hf O Hf O Hf O O O O O O Hf Hf Hf O Hf O O O Hf Hf Hf O O O O Hf Hf O O O O O O O O Ge Ba Ge O Ge Ge O O Ba O O Ge O Ge O", "tags": "1110011010111111010010010010010001010111011110111000001101001110101001011121111211222112221122121211212122222221122212121212111222121121211211121111111111111111111111", "positions_angstrom": [[4.032, 3.815, 11.802], [1.645, 4.958, 11.168], [1.941, 2.059, 15.635], [1.158, 9.436, 7.142], [10.282, 9.322, 7.948], [7.646, 6.728, 14.393], [3.143, 0.973, 13.404], [3.871, 9.848, 6.456], [1.784, 1.924, 14.019], [7.702, 5.45, 6.407], [3.395, 0.44, 9.207], [5.678, 0.54, 12.558], [0.661, 6.813, 9.706], [7.531, 7.308, 11.388], [4.179, 7.014, 10.821], [1.819, 0.777, 9.173], [6.388, 6.367, 6.208], [10.015, 1.526, 10.031], [8.786, 3.986, 8.8], [4.925, 8.612, 6.286], [10.259, 4.443, 9.252], [4.45, 1.598, 8.777], [5.206, 7.167, 6.969], [6.859, 8.787, 11.526], [5.641, 7.363, 8.534], [8.546, 9.056, 5.368], [3.488, 7.684, 12.105], [4.771, 2.083, 7.264], [7.656, 3.997, 5.673], [1.1, 5.266, 9.679], [1.164, 9.407, 5.53], [3.706, 4.853, 7.864], [9.131, 0.048, 5.771], [4.797, 4.994, 9.091], [3.899, 6.18, 6.929], [8.045, 3.313, 10.094], [9.299, 10.493, 7.4], [8.681, 1.946, 10.808], [7.53, 0.789, 10.743], [4.141, 9.049, 12.73], [9.624, 7.906, 7.487], [10.134, 7.854, 10.358], [6.5, 6.175, 10.787], [7.082, 10.336, 11.999], [3.792, 0.139, 10.75], [0.422, 7.996, 5.122], [1.057, 0.093, 11.679], [7.484, 2.274, 14.257], [5.245, 6.397, 9.781], [3.931, 3.467, 7.032], [6.352, 2.299, 7.132], [4.395, 0.877, 6.221], [0.125, 0.099, 5.064], [2.744, 9.601, 5.271], [10.095, 8.233, 11.954], [1.019, 1.198, 10.513], [9.46, 7.758, 5.852], [8.637, 7.271, 10.222], [7.792, 2.586, 6.478], [8.871, 6.288, 5.632], [1.442, 8.886, 14.19], [8.243, 10.362, 13.106], [9.546, 3.364, 15.553], [8.246, 1.367, 5.489], [4.104, 0.12, 12.336], [8.867, 2.793, 7.69], [1.843, 2.462, 11.009], [2.251, 5.004, 8.563], [7.91, 5.144, 8.013], [2.464, 3.707, 11.851], [3.472, 9.816, 8.044], [10.344, 9.247, 9.547], [0.32, 2.638, 16.909], [0.104, 8.901, 17.383], [1.152, 9.725, 23.903], [8.006, 9.667, 20.283], [3.247, 6.776, 13.446], [1.786, 6.621, 15.97], [5.706, 8.5, 19.142], [6.394, 6.227, 23.906], [3.038, 9.749, 20.205], [6.493, 9.431, 16.511], [1.466, 7.975, 22.086], [9.209, 9.73, 23.853], [9.206, 6.234, 23.86], [0.204, 9.717, 19.964], [3.146, 4.882, 17.974], [5.246, 0.977, 23.474], [3.996, 4.484, 21.893], [7.838, 6.23, 22.384], [5.928, 0.681, 18.906], [6.809, 6.412, 18.687], [3.996, 0.977, 21.888], [6.722, 4.479, 22.09], [3.943, 7.812, 19.82], [6.721, 0.978, 22.09], [2.888, 2.704, 20.238], [3.952, 6.237, 23.851], [8.134, 6.439, 20.285], [0.498, 4.36, 17.877], [5.25, 4.479, 23.477], [4.066, 1.158, 19.719], [6.72, 7.979, 22.092], [3.884, 4.448, 19.73], [1.469, 0.977, 22.086], [9.248, 0.979, 21.9], [9.208, 2.728, 23.854], [6.395, 9.729, 23.906], [1.467, 4.481, 22.08], [2.584, 9.726, 22.37], [3.953, 9.73, 23.843], [9.675, 1.175, 19.748], [1.593, 9.819, 18.467], [0.004, 0.977, 23.481], [9.248, 4.481, 21.901], [5.246, 7.978, 23.478], [5.208, 6.057, 19.781], [0.004, 4.478, 23.481], [8.973, 2.37, 12.316], [0.002, 7.976, 23.484], [0.032, 6.382, 19.277], [1.15, 6.224, 23.904], [6.608, 2.976, 16.58], [1.151, 2.731, 23.897], [6.164, 7.43, 14.388], [0.093, 2.832, 20.238], [7.057, 2.494, 18.489], [2.587, 6.229, 22.372], [7.836, 9.729, 22.382], [3.954, 2.73, 23.842], [9.549, 4.347, 19.54], [6.395, 2.728, 23.901], [0.343, 1.284, 13.732], [8.103, 8.11, 18.231], [7.838, 2.728, 22.38], [9.482, 8.018, 19.818], [2.585, 2.73, 22.368], [3.217, 0.578, 18.032], [7.998, 2.556, 20.28], [9.249, 7.976, 21.9], [2.693, 6.194, 20.234], [1.663, 6.123, 17.916], [8.884, 9.312, 16.468], [3.996, 7.977, 21.89], [0.59, 1.066, 18.158], [8.24, 0.27, 18.031], [5.202, 3.003, 19.197], [9.206, 0.466, 15.474], [2.1, 8.178, 11.488], [2.606, 7.978, 18.305], [3.906, 8.584, 15.637], [5.58, 8.017, 15.941], [4.629, 0.998, 15.936], [1.007, 9.08, 12.503], [7.659, 4.617, 18.516], [2.581, 7.647, 14.851], [6.977, 9.694, 18.776], [1.96, 3.4, 13.381], [8.612, 7.639, 15.3], [6.368, 3.851, 12.277], [9.14, 2.636, 18.147], [7.468, 5.126, 14.776], [9.03, 1.297, 13.871], [7.992, 6.646, 12.789], [7.826, 3.524, 15.45], [5.774, 6.666, 16.989]]}, "run_times": ["melt and quench of 2 cells with the learned potential PET-MAD, 64 runs (166 atoms): 2,185 to 6,612 s each on 4 vCPUs (AMD EPYC, Intel Xeon).", "r²SCAN relaxation, 128 runs (166 atoms): 106 to 1,053 s each on 16 vCPUs (AMD EPYC, Intel Xeon).", "HSE06 single point, 4 runs (166 atoms): 388 to 528 s each on 16 vCPUs (AMD EPYC)."]}